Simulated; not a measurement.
{"formula": "Mg3Sb2", "space_group": "P-3m1", "property": "relaxed structure and ground state", "method": {"name": "optB88-vdW", "program": "VASP 6.6.1", "in_general": "The crystal is relaxed with density functional theory in VASP, a plane-wave PAW code, using optB88-vdW, a nonlocal van der Waals functional, with spin. DFT starts from a learned potential's guess (PET-MAD or PET-OMat) where that lies near the starting structure, and from the starting structure too where the guess goes far. A few collinear magnetic orders are tried wherever a moment survives, and the relaxation keeps the starting symmetry unless such an order lowers it. All this is at 0 K, for perfectly ordered crystals, without zero-point energy, spin–orbit coupling or a Hubbard U. VASP gives the energies, forces and stresses, and our own optimiser moves the atoms and the cell, with the stress corrected for the finite cutoff."}, "structure": {"cell": {"a": 4.581, "c": 7.264}, "sites": [["Mg", "1a", 0, 0, 0], ["Mg", "2d", "1/3", "2/3", 0.3675], ["Sb", "2d", "1/3", "2/3", 0.7725]], "relaxed_in": "optB88-vdW", "starting_structure": "a measured one from the Crystallography Open Database", "before_relaxation": {"space_group": "P-3m1", "cell": {"a": 4.573, "c": 7.229}, "sites": [["Mg", "1a", 0, 0, 0], ["Mg", "2d", "1/3", "2/3", 0.37], ["Sb", "2d", "1/3", "2/3", 0.765]]}}, "values": {"volume_Å3_per_atom": 26.41, "density_g_per_cm3": 3.98, "formation_energy_eV_per_atom": -0.443, "band_gap_eV": 0.18, "least_direct_gap_eV": 1.13, "magnetic_order": "none"}, "measured": ["Measured at an unlisted temperature: a = 4.573 Å and c = 7.229 Å (Zeitschrift für Physikalische Chemie, Abteilung B: Chemie der Elementarprozesse, Aufbau der Materie 21, 138, 1933; COD 1539534). Cells that old were often given in kX units, and so may be 0.2% too short. The relaxed volume is 0.8% larger. In the measured cell, the relaxed fractional coordinates put every atom within 0.06 Å of its measured place."], "notes_on_the_results": {"notes": ["Relaxed Mg₃Sb₂: space group P-3m1, 5 atoms in the primitive cell, 26.41 Å³ per atom, 3.98 g/cm³", "Neighbours: Mg1 has 6 Sb at 3.12 Å [octahedron, angles 85 to 95°]. Mg2 has 4 Sb (3 at 2.83 and 1 at 2.94 Å) and 3 Mg at 3.27 Å. Sb has 7 Mg (3 at 2.83, 1 at 2.94 and 3 at 3.12 Å).", "Formation energy: −0.443 eV per atom, from hcp Mg (space group P6_3/mmc) and rhombohedral Sb (space group R-3m).", "Magnetism: no moments survive from a start with parallel spins.", "Band gap (optB88-vdW): 0.18 eV, indirect, from Γ to a point near k = (0.42, 0, 0.34). The least direct gap is 1.13 eV, at Γ. Here k is in the reciprocal axes of the conventional cell."]}, "run_times": {"this_calculation": ["VASP, optB88-vdW single point, 2 runs (5 atoms): 28 s (48 k-points, spin-polarised, light settings) and 30 s (196 k-points) on 16 vCPUs (AMD EPYC).", "The learned potential PET-OMat, finite-difference Hessian to precondition DFT's relaxation (5 atoms): 11 s on 4 vCPUs (Intel Xeon).", "VASP, optB88-vdW relaxation (5 atoms, 100 k-points, 3 steps): 53 s on 16 vCPUs (AMD EPYC).", "VASP, optB88-vdW single point with band energies (5 atoms, 196 k-points, bands at 198 k-points): 2.1 min on 16 vCPUs (AMD EPYC).", "Together these used 64 vCPU-minutes."]}}